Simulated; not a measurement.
{"step": "cyclo[CH2CH2CH2CHCH]* → cyclo[CH2CH2CHCHCH]* + H*", "face": "Ir(111)", "about": "Part of a network of reactions for the thermal atomic layer deposition of Ir on itself. The slab was cut from the crystal at rev-vdW-DF2's lattice (a = 3.859 Å), and is 11.1 Å thick, with its lowest 67% of atoms held. In rev-vdW-DF2's tests of this slab with Cl, CO and an adatom, a finer k-mesh than the energies' moved an energy of adsorption by up to 0.02 eV (1.0%), a wider cell (where the site was the same) by 0.05 eV (2.3%), and more held layers by 0.06 eV (2.9%), where the percentages are of those energies' mean size.", "method": "Plane-wave PAW DFT in our DFT code. rev-vdW-DF2 made the structures and vibrations, from starts that learned potentials proposed, and r²SCAN+rVV10, optB88-vdW and RPBE are single points on those structures. optB88-vdW is close kin to rev-vdW-DF2, so their agreement shows little, and RPBE has no dispersion, so it binds large fragments too weakly. A star marks what is adsorbed. Each fragment is alone in its cell on a clean face, where a film that grows is crowded and rough. Energies are electronic, with no zero-point energy unless they say so. The slab is Ir96, with its lowest 64 atoms held, in a cell of 1.03 nm² by 30 Å, with a dipole correction. Its k-mesh is 2×2 shifted for structures and 3×3 shifted for energies, which are extrapolated from a Gaussian smearing of 0.2 eV. Each energy had a search for lower electronic states. rev-vdW-DF2's also tested for a magnet, and the other methods have spin only where it found one. Wavenumbers are with the slab held still, so by the reduced mass the stretch of a bond to one of its atoms is too low, by up to about half where that atom is much the lighter. Reactants and products are each at their lowest found, and apart, from runs that aren't among those timed here. Free molecules and solids were relaxed in rev-vdW-DF2 too, in cells and meshes of their own, and each method has one cutoff for them and the slab. Atoms count as bonded within 1.22 times the sum of their covalent radii plus 0.1 Å, and hollows of different stacking aren't told apart.", "search": "The learned potential PET-MAD began 18 scans and 40 guesses with the bonds half made, and refined the lowest, which it also tried at 24 other places. Another learned potential climbed from 32 copies of the lowest tops. DFT tried 4 of the lowest paths, and a lower one may exist. Moves between sites and conformers are taken to be faster than the step. One calculator jumped between all these structures, which is the likely cause of any warning on its trajectory's energy.", "known_errors": ["Against 15 barriers of small molecules on Ru, Rh, Ir and NiAl, derived from measurements (three are those of functionals that match molecular beams, one of them RPBE), the mean absolute error was 0.41 eV (46% of the mean size) in rev-vdW-DF2, 0.50 (55%) in r²SCAN+rVV10, 0.35 (39%) in optB88-vdW and 0.16 (18%) in RPBE. On average rev-vdW-DF2 put the 7 from the gas 0.56 eV (77%) too low, the 5 splittings on the surface 0.29 eV (31%) too low and the 3 recombinations 0.28 eV (22%) too high. In rev-vdW-DF2, 29 differences between them of over 0.2 eV (0.87 on average) were 58% off, and 86% had the right sign. So rev-vdW-DF2 missed our pass mark (0.2 eV and 25%, with differences under 50% off and 85% right in sign). RPBE met it. Trends between faces are barely tested. No measured case had a halogen, a precursor or a large ligand, or was on Mo or a silicide.", "A random 162 steps were searched again on PET-MAD alone, about three times as hard and from another seed. In rev-vdW-DF2 its top was over 0.1 eV lower (about 14% of a typical barrier) in 24, and that much higher in 11. Only 10 of the lower ones were converged saddles that lead to the products, and those were at most 0.5 eV lower.", "As a test of the program alone, VASP made r²SCAN+rVV10 single points on the same structures for 1099 steps of smaller fragments without spin. Its barriers differed from our DFT code's by a mean 0.004 eV (0.6% of their mean size), and by at most 0.03."], "outcome": "The top is a saddle that was converged on DFT's forces, with a negative curvature along its mode. DFT relaxations from its two sides gave the structures before and after it. Those could stop at 0.05 eV/Å, so either may be a shelf and no true minimum.", "top_above_the_reactants_eV": {"rev-vdW-DF2": 0.52, "r²SCAN+rVV10": 0.48, "optB88-vdW": 0.61, "RPBE": 0.59, "range": "0.13 eV, 24% of their mean size (0.13 eV without RPBE)"}, "top_above_the_free_molecule_eV": {"rev-vdW-DF2": -1.03, "r²SCAN+rVV10": -1.36, "optB88-vdW": -0.91, "RPBE": 0.41, "range": "1.77 eV, 191% of their mean size (0.45 eV without RPBE)", "signs": "differ, but only by RPBE's"}, "reaction_energy_eV": {"rev-vdW-DF2": -0.23, "r²SCAN+rVV10": -0.29, "optB88-vdW": -0.17, "RPBE": -0.11, "range": "0.18 eV, 90% of their mean size (0.12 eV without RPBE)", "signs": "agree"}, "rates": {"about": "By transition-state theory, at kT/h over the highest in free energy of the top and the two sides, with no tunnelling, diffusion or count of equivalent paths. Where two fragments meet, a constant is per site, and is to be multiplied by both coverages. The adsorbate's atoms vibrate harmonically on a rigid slab, with imaginary modes and those under 50 cm⁻¹ raised to that, which understates the entropy of what is loosely bound.", "°C": [200, 300, 400], "forward": {"rev-vdW-DF2_zero_point_change_to_the_top_eV": -0.12, "rev-vdW-DF2_prefactor_over_the_top_at_300_°C_per_s": "2.0e+13", "log10_rate_constant_per_s": {"rev-vdW-DF2": [9.0, 9.8, 10.4], "r²SCAN+rVV10": [9.3, 10.1, 10.6], "optB88-vdW": [7.9, 8.9, 9.7], "RPBE": [8.1, 9.1, 9.8], "range": [1.4, 1.2, 0.9], "range_without_RPBE": [1.4, 1.2, 0.9]}}, "backward": {"rev-vdW-DF2_zero_point_change_to_the_top_eV": -0.01, "rev-vdW-DF2_prefactor_over_the_top_at_300_°C_per_s": "1.3e+13", "log10_rate_constant_per_s": {"rev-vdW-DF2": [5.3, 6.7, 7.7], "r²SCAN+rVV10": [5.0, 6.4, 7.5], "optB88-vdW": [4.8, 6.3, 7.4], "RPBE": [5.7, 7.0, 7.9], "range": [0.9, 0.7, 0.5], "range_without_RPBE": [0.5, 0.4, 0.3]}}, "from_the_gas": {"about": "Of an ideal gas that is trapped at every collision, and then either leaves or takes this step, on 15 sites a nm².", "collisions_per_site_and_s_at_10_Pa": [9800.0, 8900.0, 8200.0], "log10_chance_per_collision": {"rev-vdW-DF2": [0.0, 0.0, 0.0], "r²SCAN+rVV10": [0.0, 0.0, 0.0], "optB88-vdW": [0.0, 0.0, 0.0], "RPBE": [-8.4, -7.7, -7.2], "range": [8.4, 7.7, 7.2], "range_without_RPBE": [0.0, 0.0, 0.0]}}}, "in_rev-vdW-DF2": {"apart": {"cyclo[CH2CH2CH2CHCH]*": "C to 1 Ir (×2)", "cyclo[CH2CH2CHCHCH]*": "C to 1 Ir (×3)", "H*": "H to 1 Ir"}, "along_the_path": {"before": {"eV_against_the_top_on_the_structures_mesh": -0.36, "parting_C5–H6_Å": 1.14, "bonded": "C to 1 Ir (×2)"}, "top": {"eV_against_the_top_on_the_structures_mesh": 0.0, "parting_C5–H6_Å": 1.49, "bonded": "C to 1 Ir (×3); H to 1 Ir"}, "after": {"eV_against_the_top_on_the_structures_mesh": -0.57, "parting_C5–H6_Å": 2.54, "bonded": "C to 1 Ir (×3); H to 3 Ir"}}, "at_the_top": {"bonds_to_the_slab_Å": {"C1–Ir(s)": [2.14], "C3–Ir(s)": [2.14], "C5–Ir(s)": [2.33], "H6–Ir(s)": [1.63]}, "own_bonds_Å": {"C1–C3": 1.51, "C3–C5": 1.51, "C5–C8": 1.53, "C1–C11": 1.54, "C8–C11": 1.55}, "bader_charge_e": -0.04, "bader_charges_e": {"C1": -0.09, "C3": -0.09, "C5": -0.09, "C8": 0.04, "C11": 0.03}, "work_function_eV": {"clean": 5.75, "with_it": 4.75}, "d_band_centre_of_the_bonded_atoms_when_clean_eV": -2.13, "largest_move_of_a_slab_atom_Å": 0.13, "wavenumbers_cm-1": "704i 16 99 132 176 217 367 415 456 572 691 715 760 870 887 892 914 938 995 1031 1057 1116 1157 1172 1192 1205 1227 1278 1288 1417 1431 2042 2903 2923 2937 2963 2971 2984 2989", "structure_Å": "C1 0.00 0.00 2.14; H2 0.01 -1.07 2.41; C3 -1.39 0.58 2.07; H4 -2.16 0.10 2.70; C5 -1.20 2.05 2.36; H6 -1.01 3.30 1.58; H7 -2.12 2.52 2.75; C8 0.02 2.18 3.28; H9 0.61 3.08 3.09; H10 -0.35 2.25 4.32; C11 0.83 0.88 3.09; H12 0.96 0.35 4.05; H13 1.85 1.07 2.71; Ir(s) 0.58 0.15 0.09; Ir(s) -2.16 0.20 0.11; Ir(s) -0.83 2.59 0.13"}}, "notes": ["No barrier was sought between the gas and its adsorbed state."], "run_times": ["a search for a fragment's poses with the learned potential PET-MAD (109 atoms): 667 s on 16 vCPUs (AMD EPYC).", "a search for a step's saddles with the learned potential PET-MAD (109 atoms): 1,181 s on 16 vCPUs (AMD EPYC).", "rev-vdW-DF2 search for a saddle and its ends in our DFT code, with the learned potential PET-MAD choosing the steps, 2 runs (109 atoms): 866 to 1,467 s each on 16 vCPUs (AMD EPYC).", "rev-vdW-DF2 relaxation of a slab in our DFT code (96 atoms): 58 s on 16 vCPUs (AMD EPYC).", "rev-vdW-DF2 single point on a slab in our DFT code, with a search for lower electronic states, 3 runs (96 to 109 atoms): 37 to 803 s each on 16 vCPUs (AMD EPYC).", "r²SCAN+rVV10 single point on a slab in our DFT code, with a search for lower electronic states, 2 runs (96 to 109 atoms): 276 to 383 s each on 16 vCPUs (AMD EPYC).", "optB88-vdW single point on a slab in our DFT code, with a search for lower electronic states, 2 runs (96 to 109 atoms): 70 to 124 s each on 16 vCPUs (AMD EPYC).", "RPBE single point on a slab in our DFT code, with a search for lower electronic states, 2 runs (96 to 109 atoms): 52 to 91 s each on 16 vCPUs (AMD EPYC).", "searches for saddles and their ends with a learned potential, and not DFT (109 atoms): 21 s on one shared H100.", "rev-vdW-DF2 force constants of an adsorbate by finite differences in our DFT code, 3 runs (109 atoms): 665 to 1,191 s each on 16 vCPUs (AMD EPYC)."]}